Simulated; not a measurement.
{"formula": "AuScSnSeS2", "space_group": "Cmcm", "property": "Mössbauer parameters", "of": {"nucleus": "197Au"}, "method": {"name": "r²SCAN", "program": "dft", "known_error": "Those of linear gold(I) were 11 to 38% too small, and those of square-planar gold(III) up to 1.9 mm/s off, most of all where the measured one is near zero."}, "notes": ["Spin–orbit coupling is left out, which can move the gradients at and beside Au and Sn. In our tests it moved some heavy elements' by next to nothing, and Bi's in Bi₂Se₃ by over half."], "caution": "The crystal's structure or ground state is in some doubt; see the notes after the results.", "structure": {"cell": {"a": 3.881, "b": 14.082, "c": 10.241}, "sites": [["Au", "4c", 0, 0.3474, 0.25], ["Sc", "4a", 0, 0, 0], ["Sn", "4c", 0, 0.6922, 0.25], ["Se", "4c", 0, 0.0521, 0.25], ["S", "8f", 0, 0.3757, 0.0234]], "relaxed_in": "r²SCAN", "starting_structure": "a calculated one from the Open Quantum Materials Database"}, "values": {"sites": {"Au": {"isomer_shift_mm_per_s": null, "quadrupole_splitting_mm_per_s": -4.36, "Vzz_1e21_V_per_m2": -41.1, "asymmetry": 0.04, "Vzz_axis": "along c (towards a neighbouring S)"}}}, "ground_state": {"method": "r²SCAN", "program": "dft", "energy_above_hull_meV_per_atom": 82, "magnetic_order": "none"}, "notes_on_the_results": {"notes": ["The parameters are for atoms at rest. Velocities are for the γ ray of 77.3 keV. The splitting has the sign of eQVzz, for the ground level's tabulated quadrupole moment Q of +547 mb (Stone, IAEA, INDC(NDS)-0833, 2021).", "At Au the isomer shift comes out as +1.92 mm/s.", "By Löwdin's projections in the DFT code, Au's d orbitals hold 9.62 electrons, and dxy + dx²−y² − (dxz + dyz)/2 − dz² is +0.19, with z along the axis of Vzz. These counts move charge from anions to cations, so they compare only between sites with like neighbours, and to about 0.03 electron. A positive imbalance makes Vzz more positive, but uneven p orbitals, which aren't counted, often outweigh it.", "The isomer shift is against a source in Pt, from the density at the nucleus by a straight line that is fitted to the measured shifts of 12 sites. It misses those by nearly a fifth of their range, so the shift isn't given as a value.", "The remaining notes are on the crystal's structure and ground state.", "In r²SCAN, a gap as narrow as this crystal's is often half the real one, or less."]}, "run_times": {"this_property": ["r²SCAN single point with electric field gradients (12 atoms, 144 k-points): 14 s on 4 vCPUs (Intel Xeon).", "r²SCAN single point (12 atoms, 144 k-points): 25 s on 4 vCPUs (AMD EPYC).", "Together these used 2.6 vCPU-minutes."]}}